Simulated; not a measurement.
{"formula": "CsNaH2", "space_group": "P4/nmm", "property": "effective masses", "method": {"name": "r²SCAN without spin–orbit coupling or phonons, as the bare bands' conductivity masses, averaged over each edge's carriers at 300 K", "program": "The DFT code and BoltzTraP2 26.3.1", "known_error": "In our tests against HSE06 with spin–orbit coupling, r²SCAN's mean masses were 8% off for the electrons of 12 semiconductors and 13% off for the holes of nine, which were mostly too light."}, "notes": ["A carrier's mass is the harmonic mean over directions.", "The distance to the next band is the least at one k-point, among the states within 0.1 eV of the edge.", "Values are capped at 50 mₑ. A heavier mass is only rough, and the interpolation's noise can make it far too light.", "Coordinates of k are in the reciprocal axes of the conventional cell.", "The remaining notes are on the crystal's structure and ground state.", "The gap in r²SCAN is typically 20 to 30% too narrow, by our tests."], "values": {"electron_mass_mₑ": 0.51, "electron_masses_by_direction_mₑ": {"in the ab plane": 0.52, "along c": 0.5}, "electron_density_of_states_mass_mₑ": 1.3, "effective_density_of_conduction_states_at_300_K_per_cm3": 3.6e+19, "conduction_bottom_at": "near k = (0.48, 0, 0)", "distance_to_the_next_conduction_band_eV": 0.0, "hole_mass_mₑ": 1.5, "hole_masses_by_direction_mₑ": {"in the ab plane": 1.0, "along c": "over 50"}, "hole_density_of_states_mass_mₑ": 2.7, "effective_density_of_valence_states_at_300_K_per_cm3": 1.1e+20, "valence_top_at": "Z", "distance_to_the_next_valence_band_eV": 0.81}, "structure": {"origin_choice": 2, "cell": {"a": 4.501, "c": 8.905}, "sites": [["Cs", "2c", 0.25, 0.25, 0.3181], ["Na", "2c", 0.25, 0.25, 0.9196], ["H", "2a", 0.75, 0.25, 0], ["H", "2c", 0.25, 0.25, 0.6669]], "relaxed_in": "r²SCAN", "starting_structure": "a calculated one, made by putting other elements into a structure from the Materials Project or the Crystallography Open Database and relaxing it with the learned potential PET-OMat"}, "ground_state": {"method": "r²SCAN", "program": "dft", "energy_above_hull_meV_per_atom": 2, "magnetic_order": "none"}, "notes_on_the_results": {"notes": ["Holes, whose edge lies at Z: 1.00 mₑ in the ab plane and 1400 along c, with a harmonic mean of 1.49. Their density-of-states mass, with all bands and valleys, is 2.68 mₑ. At the edge's own wavevector, the next band lies 1.02 eV lower. Among the states within 0.1 eV of the edge, that vertical distance falls to about 0.81 eV."]}, "run_times": {"this_property": ["r²SCAN single point with band energies, 3 runs (8 atoms, 75 k-points): from 6 s (bands at 1 k-point) to 9 s (bands at 40 k-points) on 4 vCPUs (AMD EPYC), summing to 23 s.", "r²SCAN single point with band energies, 4 runs (8 atoms, 75 k-points): from 4 s (bands at 173 k-points) to 7 s (bands at 320 k-points) on 16 vCPUs (AMD EPYC), summing to 22 s.", "BoltzTraP2, band interpolation and Boltzmann transport (8 atoms, 4 bands, 479 irreducible k-points): 15 s on 4 vCPUs (AMD EPYC).", "Together these used 8.4 vCPU-minutes."]}}